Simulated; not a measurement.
{"material": "amorphous Ni₆₆Si₃₄", "nominal_atomic_percent": {"Ni": 66.0, "Si": 34.0}, "how_its_cells_were_made": "The learned potential PET-MAD-S 1.6 cooled 6 melts of about 100 atoms (starting temperature 1600 to 2100 K) at 18 to 68 K/ps, with its pressure corrected to DFT's, to 45% of their starting temperature, and then to 300 K in a few ps. VASP, in r²SCAN at one k-point, without spin, then relaxed each glass's atoms and volume at 0 K. So fast a quench leaves more disorder than a real glass has, and the composition may really crystallise or unmix.", "cell": "Number 5 of 5. One cell's values scatter about the glass's.", "atoms_in_the_cell": {"Ni": 66, "Si": 34}, "structure": {"method": "A learned potential's quench, relaxed in r²SCAN by VASP.", "cubic_cell_side_angstrom": 10.342, "positions_angstrom": {"Ni": [[7.3, 1.2, 9.21], [4.63, 3.11, 7.95], [9.23, 1.35, 7.74], [1.53, 1.73, 0.92], [10.29, 4.77, 3.03], [7.69, 3.53, 0.47], [2.36, 3.97, 8.72], [2.04, 4.38, 4.44], [4.69, 2.52, 4.75], [0.58, 2.6, 4.07], [10.17, 8.93, 3.79], [5.79, 9.83, 2.42], [9.21, 9.19, 7.58], [0.15, 0.37, 5.53], [2.53, 10.25, 9.36], [8.56, 3.78, 6.84], [0.11, 10.1, 9.65], [3.36, 7.19, 5.79], [9.85, 10.34, 1.62], [6.74, 1.26, 4.24], [8.6, 3.56, 4.35], [8.21, 9.77, 5.28], [6.25, 4.94, 7.06], [3.26, 10.05, 3.17], [5.3, 9.13, 6.69], [8.81, 7.58, 9.47], [7.52, 1.13, 1.48], [9.13, 1.18, 3.56], [0.86, 8.3, 6.43], [8.57, 4.99, 9.07], [1.51, 5.83, 1.43], [0.85, 2.06, 9.01], [8.08, 5.66, 2.67], [4.12, 4.12, 2.99], [0.68, 2.75, 6.5], [0.02, 3.8, 0.47], [2.48, 1.06, 5.17], [7.35, 7.74, 6.75], [3.4, 3.85, 0.69], [2.75, 1.56, 7.55], [7.42, 7.78, 3.89], [5.48, 2.43, 0.18], [4.59, 7.97, 3.69], [7.16, 6.03, 0.47], [2.89, 2.07, 3.03], [4.04, 6.26, 1.65], [5.84, 5.72, 3.57], [2.93, 9.52, 6.89], [6.54, 2.13, 6.75], [5.16, 7.42, 10.22], [0.72, 5.94, 9.37], [3.87, 0.66, 1.01], [1.61, 5.26, 6.74], [6.68, 3.32, 2.81], [7.94, 5.77, 5.27], [5.06, 7.03, 7.72], [1.03, 6.69, 4.61], [2.58, 7.13, 8.06], [5.25, 5.0, 9.46], [4.9, 0.6, 8.55], [6.66, 8.94, 8.93], [2.54, 7.93, 0.02], [0.16, 8.02, 0.81], [4.32, 4.89, 5.36], [1.99, 7.96, 2.63], [9.65, 6.34, 7.23]], "Si": [[1.71, 9.79, 1.13], [2.91, 3.23, 6.14], [1.7, 3.69, 2.18], [5.98, 9.54, 4.67], [10.18, 4.79, 5.39], [9.32, 1.77, 10.29], [3.16, 6.15, 3.69], [9.24, 7.73, 5.5], [1.08, 0.58, 3.3], [8.03, 9.73, 2.91], [8.66, 1.76, 5.67], [7.21, 10.33, 7.24], [0.94, 0.17, 7.58], [4.56, 0.89, 6.25], [4.11, 8.78, 8.77], [0.62, 8.07, 8.69], [4.03, 8.66, 1.51], [10.02, 6.98, 2.76], [5.69, 6.89, 5.5], [5.1, 1.74, 2.58], [6.49, 3.88, 5.05], [9.02, 2.98, 2.23], [2.23, 8.92, 4.76], [9.42, 5.86, 0.71], [3.01, 5.79, 9.94], [3.84, 5.22, 7.52], [6.21, 7.33, 1.99], [5.88, 0.01, 0.21], [8.38, 9.64, 10.32], [0.07, 4.07, 8.23], [6.97, 6.57, 8.67], [6.94, 3.4, 8.64], [5.63, 4.55, 1.31], [3.31, 2.08, 9.64]]}}, "density": {"method": "The volume that VASP's r²SCAN gave after the learned potential's quench.", "known_error": "Against 31 measured amorphous metals it was 3% high on average, and its root-mean-square error in a change was 9%.", "g_per_cm3": 7.25}, "resistivity": {"method": "Calculated by the Kubo–Greenwood formula, in r²SCAN without spin, by our plane-wave PAW DFT code, at 500 eV on a shifted 3×3×3 mesh. The formula's delta function is broadened to a half-width of 0.1 eV at 1/e of its height. The conductivity is averaged over the axes. The structure is VASP's relaxed one, with no thermal motion, so the temperature enters only by the Fermi function. Spin–orbit coupling, localisation beyond the cell, and a real sample's impurities, voids and surfaces are left out.", "known_error": "It narrowly missed our bar on 93 measured amorphous metals with under 40% of Mn, Fe and Co. It was about 10% low on average, and the root-mean-square error of the logarithm was 26% (32% among films), against 53% for one constant. By a split made afterwards, the 71 that are based on transition metals give 21% against 28%, with 83% of clearly different pairs in the right order, where our bar is 85%. All ten that measure over 300 µΩ cm came out at 0.4 to 0.7 of that. Only one of the 93 held nitrogen, and none was a boride or phosphide of an early transition metal.", "cautions": ["Some of these results are doubtful; see the notes after them."], "at_300_k_microohm_cm": 150.0, "at_other_broadenings_microohm_cm": {"0.05 eV": 165.0, "0.2 eV": 146.0, "0.4 eV": 155.0}, "notes_on_the_results": {"cautions": ["In this cell, the program found no broadening at which the conductivity is level at 300 K.", "Among the checked alloys that were calculated at 100 to 200 µΩ cm, one constant did as well as this method (22%), so a small difference from another such alloy may not be real."]}}, "density_of_states": {"method": "Our sums over the same levels, in r²SCAN without spin, by our plane-wave PAW DFT code, each broadened by exp(−x²/s²) with s = 0.15 eV, and counting both spins.", "known_error": "It wasn't checked against measurements. A measured Sommerfeld coefficient is larger than the bare one, by the electrons' coupling to vibrations and spins.", "at_the_fermi_level_per_ev_and_atom": 0.46}, "run_times": ["r²SCAN ground state and Kubo–Greenwood sums in our DFT code (100 atoms): 150 s on 16 vCPUs (AMD EPYC)."]}